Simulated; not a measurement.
{"formula": "Rb4NaCuO2Se", "space_group": "P4/mmm", "property": "electric field gradients and quadrupole couplings", "method": {"name": "r²SCAN+rVV10", "program": "dft", "known_error": "In our tests on 74 crystals, 83 quadrupole couplings of various elements lay typically 10% from the measured ones, and within 25% four times in five, though small ones can be far off."}, "notes": ["The gradients are for atoms at rest. Vzz is the tensor's principal value of largest size. A coupling is the size of eQVzz/h, for the isotope's tabulated quadrupole moment Q (Stone, IAEA, INDC(NDS)-0833, 2021).", "The remaining notes are on the crystal's structure and ground state.", "r²SCAN binds monovalent Cu in oxides too weakly against divalent Cu and the metal, by about 0.1 eV for each Cu atom in our test against measurement. So it makes Cu₂O unstable against CuO and Cu, though the real one is stable.", "r²SCAN+rVV10 puts Cu's and Ag's filled d levels too high, so such a compound's gap is typically 0.6 to 1.1 eV too narrow, and can close."], "values": {"sites": {"Rb": {"Vzz_1e21_V_per_m2": -11.3, "asymmetry": 0.48, "isotope": "87Rb", "quadrupole_coupling_size_MHz": 36.5, "highest_NQR_line_MHz": 18.9}, "Na": {"Vzz_1e21_V_per_m2": -4.59, "asymmetry": 0.0, "isotope": "23Na", "quadrupole_coupling_size_MHz": 11.5, "highest_NQR_line_MHz": 5.77}, "Cu": {"Vzz_1e21_V_per_m2": -10.3, "asymmetry": 0.0, "Vzz_axis": "along c (towards a neighbouring O)", "isotope": "63Cu", "quadrupole_coupling_size_MHz": 54.7, "highest_NQR_line_MHz": 27.3}, "O": {"Vzz_1e21_V_per_m2": 6.49, "asymmetry": 0.0, "isotope": "17O", "quadrupole_coupling_size_MHz": 4.02, "highest_NQR_line_MHz": 1.21}, "Se": {"Vzz_1e21_V_per_m2": -2.34, "asymmetry": 0.0}}}, "structure": {"cell": {"a": 5.669, "c": 7.991}, "sites": [["Rb", "4i", 0, 0.5, 0.2541], ["Na", "1a", 0, 0, 0], ["Cu", "1b", 0, 0, 0.5], ["O", "2g", 0, 0, 0.2765], ["Se", "1c", 0.5, 0.5, 0]], "relaxed_in": "r²SCAN+rVV10", "starting_structure": "a calculated one from the Open Quantum Materials Database"}, "ground_state": {"method": "r²SCAN+rVV10", "program": "dft", "energy_above_hull_meV_per_atom": 47, "magnetic_order": "none"}, "notes_on_the_results": {"notes": ["By Löwdin's projections, Cu's d orbitals hold 9.58 electrons, and dxy + dx²−y² − (dxz + dyz)/2 − dz² is +0.39, with z along the axis of Vzz. These counts move charge from anions to cations, so they compare only between sites with like neighbours, and to about 0.03 electron. A positive imbalance makes Vzz more positive, but uneven p orbitals, which aren't counted, often outweigh it."]}, "run_times": {"this_property": ["r²SCAN+rVV10 single point with electric field gradients (9 atoms, 150 k-points): 36 s on 4 vCPUs (Intel Xeon).", "r²SCAN+rVV10 single point (9 atoms, 150 k-points): 24 s on 4 vCPUs (Intel Xeon).", "Together these used 4.0 vCPU-minutes."]}}